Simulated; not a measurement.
{"series": "Responses to fields and strains: ZrO2 with 2 X on cation sites, in a cell of 32 formula units, as a (001) film at -2% strain", "what_changes": "the element X", "about": "These values are gathered from the members' own records, and the series may have further members that aren't given here. A pair of members is compared in the methods that have both. The methods disagree on it if two put it in opposite orders, each by more than any stated margin, and it's otherwise too close to tell if one is within that margin. Signs are counted likewise. A percentage is null where the mean size is within the margin. Agreement between methods doesn't show that they're right.", "quantities": [{"quantity": "the polar phase's static permittivity normal to the film", "methods_and_checks": ["DFT, for one domain at 0 K, from structures that the learned potential PET-MAD proposed. Each functional has its own relaxations. Against measurements, the static permittivity of stress-free cells in r²SCAN+rVV10 had errors of −31 to +145% (8 values) in HfO2 and its alloys and −11 to +27% (6 values) in ZrO2 and its alloys."], "members": [{"member": "Si", "r²SCAN+rVV10": 32.5, "r²SCAN": 32.6, "PBEsol": 39.5, "LDA": 42.2}, {"member": "Ge", "r²SCAN+rVV10": 29.4, "r²SCAN": 30.4, "PBEsol": 29.8, "LDA": 28.6}, {"member": "Ce", "r²SCAN+rVV10": 28.0, "r²SCAN": 28.6, "PBEsol": 28.9, "LDA": 27.6}, {"member": "Ti", "r²SCAN+rVV10": 27.7, "r²SCAN": 29.0, "PBEsol": 28.2, "LDA": 26.2}, {"member": "Sn", "r²SCAN+rVV10": 25.7, "r²SCAN": 26.7, "PBEsol": 26.5, "LDA": 24.8}], "agreement": {"margin": 0.3, "all methods": {"on_each_member's_sign": {"agree": 5, "disagree": 0}, "on_each_pair's_order": {"agree": 9, "disagree": 1}}, "r²SCAN against r²SCAN+rVV10": {"on_each_member's_sign": {"agree": 5, "disagree": 0}, "on_each_pair's_order": {"agree": 9, "disagree": 0, "too_close_to_tell": 1}, "mean_difference": 0.8, "mean_absolute_difference_as_percent_of_the_mean_size": 2.8, "mean_absolute_difference_in_changes_between_members_as_percent_of_their_mean_size": 18.3}, "PBEsol against r²SCAN+rVV10": {"on_each_member's_sign": {"agree": 5, "disagree": 0}, "on_each_pair's_order": {"agree": 9, "disagree": 0, "too_close_to_tell": 1}, "mean_difference": 1.92, "mean_absolute_difference_as_percent_of_the_mean_size": 6.7, "mean_absolute_difference_in_changes_between_members_as_percent_of_their_mean_size": 88.9}, "LDA against r²SCAN+rVV10": {"on_each_member's_sign": {"agree": 5, "disagree": 0}, "on_each_pair's_order": {"agree": 9, "disagree": 0, "too_close_to_tell": 1}, "mean_difference": 1.22, "mean_absolute_difference_as_percent_of_the_mean_size": 9.3, "mean_absolute_difference_in_changes_between_members_as_percent_of_their_mean_size": 149.7}}}, {"quantity": "the polar phase's e33, in C/m²", "methods_and_checks": ["DFT, for one domain at 0 K, from structures that the learned potential PET-MAD proposed. Each functional has its own relaxations. Signs are for an axis along the polarisation, as counted from the fluorite structure. This quantity wasn't checked against measurements in HfO2 or ZrO2."], "members": [{"member": "Si", "r²SCAN+rVV10": -1.16, "r²SCAN": -1.01, "PBEsol": -1.54, "LDA": -1.96}, {"member": "Ge", "r²SCAN+rVV10": -1.31, "r²SCAN": -1.13, "PBEsol": -1.19, "LDA": -1.47}, {"member": "Ce", "r²SCAN+rVV10": -1.11, "r²SCAN": -0.86, "PBEsol": -1.01, "LDA": -1.32}, {"member": "Ti", "r²SCAN+rVV10": -1.02, "r²SCAN": -0.93, "PBEsol": -0.91, "LDA": -1.17}, {"member": "Sn", "r²SCAN+rVV10": -1.14, "r²SCAN": -1.02, "PBEsol": -1.05, "LDA": -1.29}], "agreement": {"margin": 0.015, "all methods": {"on_each_member's_sign": {"agree": 5, "disagree": 0}, "on_each_pair's_order": {"agree": 6, "disagree": 3, "too_close_to_tell": 1}}, "r²SCAN against r²SCAN+rVV10": {"on_each_member's_sign": {"agree": 5, "disagree": 0}, "on_each_pair's_order": {"agree": 8, "disagree": 1, "too_close_to_tell": 1}, "mean_difference": 0.158, "mean_absolute_difference_as_percent_of_the_mean_size": 13.8, "mean_absolute_difference_in_changes_between_members_as_percent_of_their_mean_size": 60.3}, "PBEsol against r²SCAN+rVV10": {"on_each_member's_sign": {"agree": 5, "disagree": 0}, "on_each_pair's_order": {"agree": 9, "disagree": 1}, "mean_difference": 0.008, "mean_absolute_difference_as_percent_of_the_mean_size": 13.9, "mean_absolute_difference_in_changes_between_members_as_percent_of_their_mean_size": 161.9}, "LDA against r²SCAN+rVV10": {"on_each_member's_sign": {"agree": 5, "disagree": 0}, "on_each_pair's_order": {"agree": 8, "disagree": 2}, "mean_difference": -0.294, "mean_absolute_difference_as_percent_of_the_mean_size": 25.6, "mean_absolute_difference_in_changes_between_members_as_percent_of_their_mean_size": 215.9}}}, {"quantity": "the polar phase's d33 with its plane clamped, in pm/V", "methods_and_checks": ["DFT, for one domain at 0 K, from structures that the learned potential PET-MAD proposed. Each functional has its own relaxations. Signs are for an axis along the polarisation, as counted from the fluorite structure. This quantity wasn't checked against measurements in HfO2 or ZrO2."], "members": [{"member": "Si", "r²SCAN+rVV10": -2.94, "r²SCAN": -2.62, "PBEsol": -3.91, "LDA": -4.82}, {"member": "Ge", "r²SCAN+rVV10": -3.19, "r²SCAN": -2.75, "PBEsol": -3.0, "LDA": -3.57}, {"member": "Ce", "r²SCAN+rVV10": -2.81, "r²SCAN": -2.15, "PBEsol": -2.62, "LDA": -3.27}, {"member": "Ti", "r²SCAN+rVV10": -2.57, "r²SCAN": -2.33, "PBEsol": -2.35, "LDA": -2.89}, {"member": "Sn", "r²SCAN+rVV10": -2.86, "r²SCAN": -2.56, "PBEsol": -2.71, "LDA": -3.2}], "agreement": {"margin": 0.05, "all methods": {"on_each_member's_sign": {"agree": 5, "disagree": 0}, "on_each_pair's_order": {"agree": 7, "disagree": 3}}, "r²SCAN against r²SCAN+rVV10": {"on_each_member's_sign": {"agree": 5, "disagree": 0}, "on_each_pair's_order": {"agree": 8, "disagree": 1, "too_close_to_tell": 1}, "mean_difference": 0.392, "mean_absolute_difference_as_percent_of_the_mean_size": 13.6, "mean_absolute_difference_in_changes_between_members_as_percent_of_their_mean_size": 71.5}, "PBEsol against r²SCAN+rVV10": {"on_each_member's_sign": {"agree": 5, "disagree": 0}, "on_each_pair's_order": {"agree": 8, "disagree": 1, "too_close_to_tell": 1}, "mean_difference": -0.044, "mean_absolute_difference_as_percent_of_the_mean_size": 12.0, "mean_absolute_difference_in_changes_between_members_as_percent_of_their_mean_size": 176.6}, "LDA against r²SCAN+rVV10": {"on_each_member's_sign": {"agree": 5, "disagree": 0}, "on_each_pair's_order": {"agree": 8, "disagree": 1, "too_close_to_tell": 1}, "mean_difference": -0.676, "mean_absolute_difference_as_percent_of_the_mean_size": 23.5, "mean_absolute_difference_in_changes_between_members_as_percent_of_their_mean_size": 236.5}}}, {"quantity": "the tetragonal phase's static permittivity normal to the film, with its fourfold axis in the film's plane", "methods_and_checks": ["DFT, for one domain at 0 K, from structures that the learned potential PET-MAD proposed. Each functional has its own relaxations. Against measurements, the static permittivity of stress-free cells in r²SCAN+rVV10 had errors of −31 to +145% (8 values) in HfO2 and its alloys and −11 to +27% (6 values) in ZrO2 and its alloys."], "members": [{"member": "Si", "r²SCAN+rVV10": 42.6, "r²SCAN": 44.1, "PBEsol": 45.2, "LDA": 39.4}, {"member": "Ge", "r²SCAN+rVV10": 43.7, "r²SCAN": 49.8, "PBEsol": 45.2, "LDA": 35.7}, {"member": "Ce", "r²SCAN+rVV10": 49.2, "r²SCAN": 56.3, "PBEsol": 51.5, "LDA": 41.3}], "agreement": {"margin": 0.4, "all methods": {"on_each_member's_sign": {"agree": 3, "disagree": 0}, "on_each_pair's_order": {"agree": 2, "disagree": 1}}, "r²SCAN against r²SCAN+rVV10": {"on_each_member's_sign": {"agree": 3, "disagree": 0}, "on_each_pair's_order": {"agree": 3, "disagree": 0}, "mean_difference": 4.9, "mean_absolute_difference_as_percent_of_the_mean_size": 10.8, "mean_absolute_difference_in_changes_between_members_as_percent_of_their_mean_size": 84.8}, "PBEsol against r²SCAN+rVV10": {"on_each_member's_sign": {"agree": 3, "disagree": 0}, "on_each_pair's_order": {"agree": 2, "disagree": 0, "too_close_to_tell": 1}, "mean_difference": 2.13, "mean_absolute_difference_as_percent_of_the_mean_size": 4.7, "mean_absolute_difference_in_changes_between_members_as_percent_of_their_mean_size": 16.7}, "LDA against r²SCAN+rVV10": {"on_each_member's_sign": {"agree": 3, "disagree": 0}, "on_each_pair's_order": {"agree": 2, "disagree": 1}, "mean_difference": -6.37, "mean_absolute_difference_as_percent_of_the_mean_size": 14.1, "mean_absolute_difference_in_changes_between_members_as_percent_of_their_mean_size": 72.7}}}, {"quantity": "the monoclinic phase's static permittivity normal to the film, with its long axis (when stress-free) along the film's normal and its twofold axis in the film's plane", "methods_and_checks": ["DFT, for one domain at 0 K, from structures that the learned potential PET-MAD proposed. Each functional has its own relaxations. Against measurements, the static permittivity of stress-free cells in r²SCAN+rVV10 had errors of −31 to +145% (8 values) in HfO2 and its alloys and −11 to +27% (6 values) in ZrO2 and its alloys."], "members": [{"member": "Si", "note": "In every method the monoclinic cell lies 31 to 33% of the way from the pure phase to the tetragonal phase, so its permittivity can be far from an undistorted one's.", "r²SCAN+rVV10": 17.2, "r²SCAN": 17.6, "PBEsol": 18.2, "LDA": 17.4}, {"member": "Ge", "r²SCAN+rVV10": 16.1, "r²SCAN": 16.5, "PBEsol": 16.8, "LDA": 15.9}, {"member": "Ce", "r²SCAN+rVV10": 16.9, "r²SCAN": 17.1, "PBEsol": 17.4, "LDA": 16.6}, {"member": "Ti", "r²SCAN+rVV10": 16.6, "r²SCAN": 16.9, "PBEsol": 17.1, "LDA": 16.2}, {"member": "Sn", "r²SCAN+rVV10": 16.0, "r²SCAN": 16.2, "PBEsol": 16.5, "LDA": 15.7}], "agreement": {"margin": 0.2, "all methods": {"on_each_member's_sign": {"agree": 5, "disagree": 0}, "on_each_pair's_order": {"agree": 8, "disagree": 0, "too_close_to_tell": 2}}, "r²SCAN against r²SCAN+rVV10": {"on_each_member's_sign": {"agree": 5, "disagree": 0}, "on_each_pair's_order": {"agree": 8, "disagree": 0, "too_close_to_tell": 2}, "mean_difference": 0.3, "mean_absolute_difference_as_percent_of_the_mean_size": 1.8, "mean_absolute_difference_in_changes_between_members_as_percent_of_their_mean_size": 18.8}, "PBEsol against r²SCAN+rVV10": {"on_each_member's_sign": {"agree": 5, "disagree": 0}, "on_each_pair's_order": {"agree": 9, "disagree": 0, "too_close_to_tell": 1}, "mean_difference": 0.64, "mean_absolute_difference_as_percent_of_the_mean_size": 3.9, "mean_absolute_difference_in_changes_between_members_as_percent_of_their_mean_size": 37.5}, "LDA against r²SCAN+rVV10": {"on_each_member's_sign": {"agree": 5, "disagree": 0}, "on_each_pair's_order": {"agree": 9, "disagree": 0, "too_close_to_tell": 1}, "mean_difference": -0.2, "mean_absolute_difference_as_percent_of_the_mean_size": 1.7, "mean_absolute_difference_in_changes_between_members_as_percent_of_their_mean_size": 40.6}}}, {"quantity": "the tetragonal phase's static permittivity normal to the film, with its fourfold axis along the film's normal", "methods_and_checks": ["DFT, for one domain at 0 K, from structures that the learned potential PET-MAD proposed. Each functional has its own relaxations. Against measurements, the static permittivity of stress-free cells in r²SCAN+rVV10 had errors of −31 to +145% (8 values) in HfO2 and its alloys and −11 to +27% (6 values) in ZrO2 and its alloys."], "members": [{"member": "Ti", "note": "In r²SCAN the tetragonal cell has distorted with the cell's own period, and only 73% of the Hf and Zr that could have eight bonds keep them. That can halve its permittivity. The other methods are in a less distorted form.", "r²SCAN+rVV10": 18.6, "PBEsol": 20.0, "LDA": 20.9}, {"member": "Sn", "r²SCAN+rVV10": 18.1, "r²SCAN": 17.9, "PBEsol": 24.9, "LDA": 28.5}], "agreement": {"margin": 0.2, "all methods": {"on_each_member's_sign": {"agree": 2, "disagree": 0}, "on_each_pair's_order": {"agree": 0, "disagree": 1}}, "PBEsol against r²SCAN+rVV10": {"on_each_member's_sign": {"agree": 2, "disagree": 0}, "on_each_pair's_order": {"agree": 0, "disagree": 1}, "mean_difference": 4.1, "mean_absolute_difference_as_percent_of_the_mean_size": 22.3, "mean_absolute_difference_in_changes_between_members_as_percent_of_their_mean_size": 1080.0}, "LDA against r²SCAN+rVV10": {"on_each_member's_sign": {"agree": 2, "disagree": 0}, "on_each_pair's_order": {"agree": 0, "disagree": 1}, "mean_difference": 6.35, "mean_absolute_difference_as_percent_of_the_mean_size": 34.6, "mean_absolute_difference_in_changes_between_members_as_percent_of_their_mean_size": 1620.0}}}]}